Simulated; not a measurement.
{"title": "A matched pair for the selective deposition of Ru: Ru(EtCp)₂, with aniline as the inhibitor, on Ru(0001) and on HfO₂", "precursor": "Ru(EtCp)₂ [bis(ethylcyclopentadienyl)ruthenium]", "inhibitor": "aniline", "co-reactant": "H₂ [hydrogen]", "series": ["Selective deposition: each precursor, after aniline, on two surfaces. The first is bare Ru(0001), and the second is amorphous HfO₂ with 6.7 OH per nm²", "Selective deposition: Ru(EtCp)₂ [bis(ethylcyclopentadienyl)ruthenium], after each inhibitor, on two surfaces. The first is bare Ru(0001), and the second is amorphous HfO₂ with 6.7 OH per nm²", "Selective deposition: Ru(EtCp)₂ [bis(ethylcyclopentadienyl)ruthenium], after aniline, on two surfaces. The first is bare Ru(0001), and the second is each member in turn"], "method": "Plane-wave PAW DFT, on periodic slabs. Learned potentials quenched any glass and proposed the poses and paths, and r²SCAN+rVV10 refined the lowest, so it gives the structures, bond lengths and charges. The other functionals' energies are single points on those structures, with hybrids only where the slab has a gap. A lower pose or path may exist, and only a few sorts of first reaction were searched. On a layer those were up to three sorts at what is left of the surface, and one attack on the inhibitor.", "known_errors": "Such calculations failed our test of whether they predict a measured selectivity. A kinetic rule, which we fixed beforehand, turned their energies into a call of growth on one surface, on the other, or with no selectivity. It was right for 22 of 50 published cases (44%), where always saying “no selectivity” is right for 25. Of the 25 selective cases it got 6 and had 3 backwards, and it called 9 of the other 25 selective. Where all the functionals agreed it was right for 19 of 38. On 24 further cases it got 11, as does that same guess. This tests the slabs, the energies and that rule together, and says nothing of any one energy's accuracy. The simpler comparisons of rates that are given here weren't tested themselves, and neither they nor the methods' agreement should be read as a forecast of whether or where a film grows. Each surface is one small, ideal patch, which is taken to stay as it is. A rate is that of the most reactive site that was found, however scarce, so a face with few such sites can seem as reactive as one with many. Steps, grain boundaries, dirt, later reactions, the precursor's decomposition in the gas and the growth of nuclei are left out, so a ratio of first steps' rates isn't a film's selectivity. This method's transition states missed our check against measurements: r²SCAN+rVV10 put 18 of 19, mostly of small molecules on silicon and metals, lower against the gas than experiments do, and was off by 0.38 eV on average (76% of their mean size, or 3.7 decades in a rate at 250 °C), and rev-vdW-DF2 by 0.30 eV (59%). A second check judged r²SCAN+rVV10's mean errors by pass marks that we fixed beforehand. Its measurements are mostly of small molecules, and its desorptions mostly of weakly bound ones, near 200 K. The 55 free-energy barriers to desorption from metals were 22% off, mostly too high, which passes, but is no better than guessing one value for all (rev-vdW-DF2 was 30% off, mostly too low, and misses). Without Au and Ag r²SCAN+rVV10's error is 32%, which would miss. The 31 on bare oxides and graphite were 18% off, which passes (rev-vdW-DF2 was 29% off, and misses). The 20 prefactors of desorption were 1.5 decades off, mostly too high, which only just passes, but is no better than guessing one value for all. The 16 free-energy barriers to a first reaction on metals were 26% off, mostly too low, which misses (rev-vdW-DF2 was 26% off, mostly too low, and misses). The 14 free-energy barriers to a layer's decomposition on metals were 51% off, mostly too high, which misses, and is no better than guessing one value for all (rev-vdW-DF2 was 50% off, and misses). The worst was four times too high, in a perfect layer that left its fragments no free site, and 3 more layers gave no value. The 10 chances that a precursor reacts at a collision were 4.2 decades off, too high in 8, which misses, and is no better than guessing one value for all (rev-vdW-DF2 was 4.0 decades off, too high in 8, and misses). About half of those references are our estimates from the dose that saturates a face, whereas the calculation is for its best site. The 12 chances that H₂ or CH₄ reacts at a collision with a metal were 1.6 decades off, too high in 12, which passes (rev-vdW-DF2 was 1.0 decades off, too high in 10, and passes). The 43 full layers' densities were 27% off, which misses. On metals the outcome was right for 42 of 43 molecules that react on heating, and 18 of 27 that leave whole, which misses. Another 5 of its slowest cases hadn't ended. No rate was checked for a precursor of Mo, Ru or Hf, on a native oxide, or for any precursor on a layer.", "definitions": "Energies are electronic ones, in eV, with no zero-point term. A binding energy, a top and a reaction energy count from the surface and the molecule apart, and are negative where they lie lower. A reaction's top is its highest saddle, or what stands in for one, and its products may lie higher still. Its barrier is that top above the whole molecule's bound state, as it's given. No barrier was searched between that state and the gas or a path's start, so the desorption barrier is taken as the binding's size. A reaction's values are those of the site where its path was followed, and its product may lie lower at another. A table of the fastest reaction's rates takes each method's own fastest at each temperature. But on a layer each reaction's way in from the gas was followed too, and gives the top where it's the harder step. A layer's loss counts from the intact layer, with any co-reactant apart. It's that of one of the better-held molecules, so a weaker one may go sooner, and the last ones later. A method that has no value for it is given r²SCAN+rVV10's in the fates. Those and the uptakes are a freshly dosed layer's, before any co-reactant. A star marks what is bound to the surface, and ·H a molecule or ligand that has taken up a hydrogen.", "rates": {"about": "Rates are by transition-state theory, from each named method's energies on r²SCAN+rVV10's structures, with a value for each temperature. The spread is the range of the methods' logarithms. rev-vdW-DF2 and optB88-vdW are close kin, so their agreement shows little. Gases are ideal, with their translation, rigid rotation, symmetry number and spin. Calculated vibrations are r²SCAN+rVV10's harmonic ones, of the whole molecule and of the surface's light atoms that it engages. A small imaginary one counts as real, and any under 50 cm⁻¹ is raised to that. Estimated vibrations come from a rule of ours, which turns a gas's rigid motions into soft vibrations and is fitted to calculated ones, so their prefactors are only typical ones. On 919 calculated states, most of them outside that fit, it misses the free energy's thermal part by 12% on average (about 13-fold in a rate at 280 °C), and by far more with bulky ligands, so it's shifted to match a like calculated state where there is one. For a bulky precursor that is bonded or reacting on an insulator's layer, that shift instead comes from fits of ours to how tightly its structure is held, made on about 4,000 calculated states. With each face left out in turn, they miss those states' thermal part by 5% on average (about threefold in a rate at 250 °C). They're less sure in the most crowded states, and at a top that is no saddle. On a conductor's layer the same fits are used, and are less sure, since they were made on insulators. They're corrected there by half of their mean miss on the clean face, for that precursor or else for others. Every site is taken to cover 0.2 nm², to match the calculated one, to ignore its neighbours and to trap each molecule that strikes it while it's empty. Desorption follows from that by detailed balance. “At once” marks a constant over kT/h, about 10¹³ s⁻¹, where this theory fails and no spread is given. A reaction's rate is how fast an unreacted site is converted for good, if that were its only reaction. A product can fall back until its by-product leaves, or until a further step uses it up, which is assumed to take a second. Only the time that a site spends unreacted is counted, so a rate can exceed that step's. A layer's group that leaves as a molecule counts as lost only once it's in the gas. An H atom that splits off an arriving molecule on a metal is assumed not to return. The rate includes the wait for a molecule, so it can't exceed the collisions, and methods that all reach that limit may still differ on the barrier. Tunnelling, other conformers and a weakly bound molecule's free gliding are left out, so the spread isn't the whole error. These are single steps on an ideal face, and not rates of growth.", "celsius": [150, 250, 350], "pressures_Pa": {"precursor": 10, "inhibitor": 100, "co-reactant": 100}}, "surfaces": {"Ru(0001)": {"is": "bare Ru(0001)", "work_function_eV": {"r²SCAN+rVV10": 5.15}}, "HfO₂": {"is": "amorphous HfO₂ with 6.7 OH per nm²", "note": "This is one patch of 1.2 nm² of one glass, whose sites differ from each other and from other patches'.", "slab's_band_edges_from_the_vacuum_eV": {"r²SCAN+rVV10": {"highest_filled": -5.69, "lowest_empty": -1.4}, "HSE06-D3(BJ)": {"highest_filled": -6.39, "lowest_empty": -1.07}}}}, "precursor_on_the_clean_surfaces": {"Ru(0001)": {"cell": "1.01 nm², 64 atoms before the gas, 3×3 k-points and 510 eV", "doubts": ["Some of these results are doubtful; see the notes after them."], "whole_molecule": {"held_by": "3 bonds between its Ru and the face's Ru and 5 bonds between its C and the face's Ru", "shortest_distances_Å": {"its Ru to the face's Ru": 2.56, "its C to the face's Ru": 2.14}, "its_most_stretched_bond": "Ru–C, by 114%", "bader_charge_of_the_bound_molecule_e": -0.38, "binding_energy_eV": {"r²SCAN+rVV10": -3.15, "rev-vdW-DF2": -2.7, "optB88-vdW": -2.62, "spread": "0.53 eV (17%)"}, "vibrations": "calculated", "desorption": {"log10_prefactor_per_second_at_250_C": 18.1, "log10_rate_constant_per_second": {"r²SCAN+rVV10": [-20.3, -13.0, -8.0], "rev-vdW-DF2": [-15.0, -8.6, -4.3], "optB88-vdW": [-14.0, -7.9, -3.7], "spread": [6.3, 5.1, 4.3]}}}, "fastest_reaction_by_r²SCAN+rVV10_at_250_C": {"equation": "Ru(EtCp)₂ → C₁₄H₁₇Ru* + H*, by C–H scission", "doubts": ["Its top is the highest structure on the lowest way through all that DFT's search calculated, and may be no true saddle.", "Some of these results are doubtful; see the notes after them."], "sort": "scission of one of its C–H bonds", "lengths_at_its_top_Å": {"C–H, parting": 1.44}, "bader_charge_of_the_gas's_atoms_at_its_end_e": -0.59, "reaction_energy_eV": {"r²SCAN+rVV10": -3.94, "rev-vdW-DF2": -3.44, "optB88-vdW": -3.31, "spread": "0.63 eV (16%)"}, "vibrations": "calculated", "log10_prefactor_per_second_at_250_C": 13.0, "notes_on_the_results": {"doubts": ["An approximate top stands in for its transition state, so its rate is rough.", "On its path the molecule comes near its periodic image, so the values include that contact."]}}, "other_reactions": [{"equation": "Ru(EtCp)₂ → Ru(EtCp)* + EtCp*", "no_result": "DFT followed it, but its top, its product or its rate was unsound, so its values are left out. As calculated it wasn't clearly faster than those that are given, though it might be."}], "notes_on_the_results": {"doubts": ["The bound molecule comes within 2.3 Å of its periodic image, so its energy includes that contact.", "The bound molecule has a bond far longer than in the gas (Ru–C, by 114%), so it's only loosely called whole. Its binding, and the barriers that count from it, are those of a molecule that has already opened or partly come apart."]}}, "HfO₂": {"cell": "1.19 nm², 105 atoms before the gas, 1×1 k-points and 540 eV", "doubts": ["Some of these results are doubtful; see the notes after them."], "whole_molecule": {"held_by": "no bond or hydrogen bond, going by distances", "shortest_distances_Å": {"its H to the face's Hf": 2.99}, "bader_charge_of_the_bound_molecule_e": 0.01, "binding_energy_eV": {"r²SCAN+rVV10": -1.4, "rev-vdW-DF2": -1.16, "optB88-vdW": -1.54, "HSE06-D3(BJ)": -1.65, "ωB97M-V": -1.52, "spread": "0.49 eV (35%)"}, "vibrations": "calculated", "desorption": {"log10_prefactor_per_second_at_250_C": 17.6, "log10_rate_constant_per_second": {"r²SCAN+rVV10": [2.2, 5.2, 7.2], "rev-vdW-DF2": [5.0, 7.5, 9.1], "optB88-vdW": [0.5, 3.8, 6.0], "HSE06-D3(BJ)": [-0.7, 2.8, 5.2], "ωB97M-V": [0.8, 4.0, 6.2], "spread": [5.7, 4.7, 3.9]}}}, "fastest_reaction_by_r²SCAN+rVV10_at_250_C": {"equation": "O–H* + Ru(EtCp)₂ → O–Ru(EtCp)* + EtCpH", "sort": "exchange of its EtCp with the face's O–H", "lengths_at_its_top_Å": {"O–H, parting": 1.8, "H–C, forming": 1.14, "Ru–O, forming": 2.99}, "reaction_energy_with_the_by_product_in_the_gas_eV": {"r²SCAN+rVV10": 1.28, "rev-vdW-DF2": 1.4, "optB88-vdW": 1.08, "HSE06-D3(BJ)": 1.24}, "desorption_barrier_of_the_by_product_eV": {"r²SCAN+rVV10": 1.38, "rev-vdW-DF2": 1.33, "optB88-vdW": 1.45, "HSE06-D3(BJ)": 1.23, "ωB97M-V": 1.15, "spread": "0.30 eV (22%)"}, "vibrations": "calculated", "log10_prefactor_per_second_at_250_C": 11.8}, "other_reactions": [{"equation": "Ru(EtCp)₂ → Ru(EtCp)* + EtCp*", "doubts": ["Some of these results are doubtful; see the notes after them."], "r²SCAN+rVV10": {"reaction_energy_eV": 1.53}, "notes_on_the_results": {"doubts": ["At 250 °C its product mostly falls back.", "Its saddle is very loose, or another motion's."]}}], "notes_on_the_results": {"doubts": ["The bound molecule comes within 2.5 Å of its periodic image, so its energy includes that contact."]}}}, "inhibitor_on_the_clean_surfaces": {"Ru(0001)": {"cell": "1.01 nm², 64 atoms before the gas, 3×3 k-points and 510 eV", "whole_molecule": {"held_by": "3 bonds between its C and the face's Ru and 1 bond between its N and the face's Ru", "shortest_distances_Å": {"its C to the face's Ru": 2.15, "its N to the face's Ru": 2.21}, "its_most_stretched_bond": "C–C, by 4%", "bader_charge_of_the_bound_molecule_e": -0.29, "binding_energy_eV": {"r²SCAN+rVV10": -3.48, "rev-vdW-DF2": -3.03, "optB88-vdW": -2.75, "spread": "0.73 eV (21%)"}, "vibrations": "calculated", "desorption": {"log10_prefactor_per_second_at_250_C": 19.0, "log10_rate_constant_per_second": {"r²SCAN+rVV10": [-22.2, -14.3, -8.9], "rev-vdW-DF2": [-16.8, -10.0, -5.3], "optB88-vdW": [-13.5, -7.2, -3.0], "spread": [8.7, 7.1, 5.9]}}}, "fastest_reaction_by_r²SCAN+rVV10_at_250_C": {"equation": "aniline → NHPh* + H*, by N–H scission", "doubts": ["Some of these results are doubtful; see the notes after them."], "sort": "scission of its N–H bond", "lengths_at_its_top_Å": {"N–H, parting": 1.45}, "bader_charge_of_the_gas's_atoms_at_its_end_e": -1.01, "reaction_energy_eV": {"r²SCAN+rVV10": -3.47, "rev-vdW-DF2": -3.03, "optB88-vdW": -2.73, "spread": "0.74 eV (21%)"}, "vibrations": "calculated and estimated", "log10_prefactor_per_second_at_250_C": 13.3, "notes_on_the_results": {"doubts": ["By r²SCAN+rVV10 at 250 °C its H could return within a second, so its rate holds only if that H is carried off.", "Its reaction energy is that of a lower form of the product, to which no way was calculated."]}}, "other_reactions": [{"equation": "aniline → C₆H₆N* + H*, by C–H scission", "r²SCAN+rVV10": {"reaction_energy_eV": -3.14}}]}, "HfO₂": {"cell": "1.19 nm², 105 atoms before the gas, 1×1 k-points and 540 eV", "whole_molecule": {"held_by": "1 bond between its N and the face's Hf and 1 hydrogen bond between its H and the face's O", "shortest_distances_Å": {"its N to the face's Hf": 2.45, "its H to the face's O": 1.93}, "bader_charge_of_the_bound_molecule_e": 0.05, "binding_energy_eV": {"r²SCAN+rVV10": -1.4, "rev-vdW-DF2": -1.18, "optB88-vdW": -1.42, "HSE06-D3(BJ)": -1.54}, "vibrations": "calculated", "desorption": {"log10_prefactor_per_second_at_250_C": 18.3, "log10_rate_constant_per_second": {"r²SCAN+rVV10": [3.1, 6.0, 8.0], "rev-vdW-DF2": [5.7, 8.1, 9.7], "optB88-vdW": [2.8, 5.8, 7.8], "HSE06-D3(BJ)": [1.4, 4.7, 6.9], "ωB97M-V": [1.9, 5.1, 7.2], "spread": [4.3, 3.4, 2.8]}}}, "fastest_reaction_by_r²SCAN+rVV10_at_250_C": {"equation": "OH* + aniline → NHPh* + H₂O", "sort": "condensation of its N–H with the face's O–H group", "lengths_at_its_top_Å": {"N–H, parting": 1.44, "H–O, forming": 1.11, "Hf–N, forming": 2.28}, "reaction_energy_with_the_by_product_in_the_gas_eV": {"r²SCAN+rVV10": 0.28, "rev-vdW-DF2": 0.39, "optB88-vdW": 0.29, "HSE06-D3(BJ)": 0.1, "ωB97M-V": 0.25, "spread": "0.29 eV (104%)"}, "desorption_barrier_of_the_by_product_eV": {"r²SCAN+rVV10": 0.63, "rev-vdW-DF2": 0.58, "optB88-vdW": 0.65, "HSE06-D3(BJ)": 0.58, "ωB97M-V": 0.6, "spread": "0.07 eV (11%)"}, "vibrations": "calculated", "log10_prefactor_per_second_at_250_C": 13.2}, "other_reactions": [{"equation": "aniline → aniline*, which only swaps a proton with the face", "doubts": ["Some of these results are doubtful; see the notes after them."], "r²SCAN+rVV10": {"reaction_energy_eV": -1.37}, "notes_on_the_results": {"doubts": ["At 250 °C its product mostly falls back.", "Its saddle is very loose, or another motion's.", "Bonds other than its own changed too, and the energies include that.", "Its product is the whole molecule again, so its energy is no scission's, and its rate is only that of the swap."]}}]}}, "inhibitor_layers": {"Ru(0001)": {"form": "a layer of C₆H₆N from aniline, held by N–Ru and C–Ru bonds (aniline → C₆H₆N* + ½ H₂)", "molecules_in_the_cell": 3, "molecules_per_nm2": 1.9, "height_Å": 2.6, "bonds_to_the_face": {"N–Ru": {"for_each_molecule": 1.0, "mean_Å": 2.14}, "C–Ru": {"for_each_molecule": 4.7, "mean_Å": 2.28}}, "share_of_the_face_hidden_from_above": 0.74, "widest_opening_from_above_Å": 3.6, "widest_opening_with_one_missing_Å": 6.8, "energy_of_adding_the_first_eV": {"r²SCAN+rVV10": -2.85, "rev-vdW-DF2": -2.47, "optB88-vdW": -2.26, "spread": "0.59 eV (21%)"}, "loss_by_H₂": {"equation": "C₆H₆N* + H₂ → aniline + H*", "doubts": ["Some of these results are doubtful; see the notes after them."], "note": "In r²SCAN+rVV10 its top is crossed far faster than this, and the rate is set by the escape of what leaves.", "reaction_energy_with_the_by_product_adsorbed_eV": {"rev-vdW-DF2": -0.86, "optB88-vdW": -0.77}, "reaction_energy_with_the_by_product_in_the_gas_eV": {"r²SCAN+rVV10": 1.84, "rev-vdW-DF2": 1.58, "optB88-vdW": 1.45, "spread": "0.39 eV (21%)"}, "vibrations": "calculated", "log10_rate_per_molecule_per_second": {"r²SCAN+rVV10": [-14.5, -9.3, -6.3], "rev-vdW-DF2": [-10.7, -6.8, -4.2], "optB88-vdW": [-9.2, -5.6, -3.2], "spread": [5.3, 3.7, 3.1]}, "notes_on_the_results": {"doubts": ["The layer is crowded, in that its weakest molecule gains 0.5 eV less than a lone one in r²SCAN+rVV10. Any one molecule's loss can relieve that, so a fast loss may only thin the layer."]}}}, "HfO₂": {"form": "a layer of C₆H₆N from aniline, held by N–Hf bonds, in place of some of the face's OH (aniline + OH* → C₆H₆N* + H₂O)", "molecules_in_the_cell": 5, "molecules_per_nm2": 4.2, "height_Å": 4.2, "bonds_to_the_face": {"N–Hf": {"for_each_molecule": 1.6, "mean_Å": 2.26}}, "share_of_the_face_hidden_from_above": 0.95, "widest_opening_from_above_Å": 1.2, "widest_opening_with_one_missing_Å": 2.3, "face's_protons_left_in_the_cell": {"O–H": 3}, "energy_of_adding_the_first_eV": {"r²SCAN+rVV10": 0.23, "rev-vdW-DF2": 0.34, "optB88-vdW": 0.24, "HSE06-D3(BJ)": 0.04, "ωB97M-V": 0.19, "spread": "0.30 eV (130%)"}, "loss_by_heat": {"equation": "C₆H₆N* + H* → aniline", "doubts": ["Some of these results are doubtful; see the notes after them."], "reaction_energy_with_the_by_product_in_the_gas_eV": {"r²SCAN+rVV10": 1.11, "rev-vdW-DF2": 0.84, "optB88-vdW": 1.06, "HSE06-D3(BJ)": 1.26, "ωB97M-V": 1.13, "spread": "0.42 eV (38%)"}, "vibrations": "calculated and estimated", "log10_rate_per_molecule_per_second": {"r²SCAN+rVV10": [4.8, 6.9], "rev-vdW-DF2": [4.3, 6.7, 8.0], "optB88-vdW": [0.9, 4.2, 6.4], "HSE06-D3(BJ)": [0.2, 3.6, 5.9], "ωB97M-V": [0.3, 3.7, 6.0]}, "notes_on_the_results": {"doubts": ["A stretch of its way has no located saddle, and a higher one may lie there.", "Its top has no imaginary vibration among the atoms that were moved, so it's very flat, or needs more of the face to move.", "The layer is crowded, in that its weakest molecule gains 0.5 eV less than a lone one in r²SCAN+rVV10. Any one molecule's loss can relieve that, so a fast loss may only thin the layer."]}}, "loss_by_H₂": {"equation": "C₆H₆N* + H₂ → aniline + H*", "doubts": ["Some of these results are doubtful; see the notes after them."], "reaction_energy_with_the_by_product_in_the_gas_eV": {"r²SCAN+rVV10": 1.56, "rev-vdW-DF2": 1.39, "optB88-vdW": 1.67, "HSE06-D3(BJ)": 1.59, "ωB97M-V": 1.56, "spread": "0.28 eV (18%)"}, "vibrations": "calculated", "log10_rate_per_molecule_per_second": {"r²SCAN+rVV10": [-10.2, -6.9, -5.1], "rev-vdW-DF2": [-9.1, -6.7, -5.1], "optB88-vdW": [-11.5, -7.7, -5.5], "HSE06-D3(BJ)": [-10.5, -6.9, -4.9], "ωB97M-V": [-10.2, -7.1, -5.3], "spread": [2.4, 1.0, 0.6]}, "notes_on_the_results": {"doubts": ["A path with a saddle 0.15 eV lower was passed over, for its poorer product or its other stages.", "The layer is crowded, in that its weakest molecule gains 0.5 eV less than a lone one in r²SCAN+rVV10. Any one molecule's loss can relieve that, so a fast loss may only thin the layer."]}}, "notes_on_the_results": {"doubts": ["At 200 °C, with the inhibitor at 100 Pa and what it gives off at 0.1 Pa, this layer's free energy is about 1.2 eV a cell above that of the clean face, by r²SCAN+rVV10 and a lone molecule's thermal terms. So it would fill only with more of the inhibitor, or less of that gas."]}}}, "precursor_on_a_full_layer": {"Ru(0001)": {"cell": "1.57 nm², with 139 atoms in the slab and its layer, 2×2 k-points and a cutoff of 510 eV", "not_searched": ["No further reaction was searched, since in the learned potential the precursor reacts freely with the face itself."], "whole_molecule": {"held_by": "no bond or hydrogen bond, going by distances", "shortest_distances_Å": {"its H to the face's Ru": 2.76}, "height_of_its_Ru_above_the_undisturbed_layer's_highest_heavy_atom_Å": 3.2, "bader_charge_of_the_bound_molecule_e": -0.05, "binding_energy_eV": {"r²SCAN+rVV10": -1.04, "rev-vdW-DF2": -0.87, "optB88-vdW": -1.16, "spread": "0.29 eV (28%)"}, "vibrations": "estimated", "desorption": {"log10_prefactor_per_second_at_250_C": 18.2, "log10_rate_constant_per_second": {"r²SCAN+rVV10": [7.2, 9.3, 10.8], "rev-vdW-DF2": [9.2, 11.0, 12.1], "optB88-vdW": [5.8, 8.2, 9.8], "spread": [3.4, 2.8, 2.3]}}}, "fastest_reaction_by_r²SCAN+rVV10_at_250_C": {"equation": "Ru(EtCp)₂ → C₁₄H₁₇Ru* + H*, by C–H scission", "doubts": ["Some of these results are doubtful; see the notes after them."], "sort": "scission of one of its C–H bonds", "lengths_at_its_top_Å": {"C–H, parting": 1.45}, "reaction_energy_eV": {"r²SCAN+rVV10": -1.58, "rev-vdW-DF2": -1.19, "optB88-vdW": -1.29, "spread": "0.39 eV (25%)"}, "vibrations": "estimated", "log10_prefactor_per_second_at_250_C": 12.8, "notes_on_the_results": {"doubts": ["By r²SCAN+rVV10 at 250 °C its H could return within a second, so its rate holds only if that H is carried off."]}}}, "HfO₂": {"note": "These take the layer as given, though r²SCAN+rVV10 doesn't show it to stay at 150 or 250 or 350 °C.", "cell": "1.19 nm², with 160 atoms in the slab and its layer, 1×1 k-points and a cutoff of 540 eV", "not_searched": ["The clean face's reaction Ru(EtCp)₂ → Ru(EtCp)* + EtCp* wasn't searched here."], "whole_molecule": {"held_by": "no bond or hydrogen bond, going by distances", "shortest_distances_Å": {"its H to an inhibitor's H": 1.99}, "height_of_its_Ru_above_the_undisturbed_layer's_highest_heavy_atom_Å": 1.2, "bader_charge_of_the_bound_molecule_e": 0.0, "binding_energy_eV": {"r²SCAN+rVV10": -0.78, "rev-vdW-DF2": -0.68, "optB88-vdW": -1.01, "HSE06-D3(BJ)": -0.84, "spread": "0.33 eV (42%)"}, "vibrations": "estimated", "desorption": {"log10_prefactor_per_second_at_250_C": 18.2, "log10_rate_constant_per_second": {"r²SCAN+rVV10": [10.3, 11.8, 12.8], "rev-vdW-DF2": [11.4, 12.8, "at once"], "optB88-vdW": [7.6, 9.6, 11.0], "HSE06-D3(BJ)": [9.6, 11.3, 12.4], "spread": [3.8, 3.2, null]}}}}}, "precursor_on_a_layer_with_one_molecule_missing": {"Ru(0001)": {"cell": "1.57 nm², with 126 atoms in the slab and its layer, 2×2 k-points and a cutoff of 510 eV", "not_searched": ["No further reaction was searched, since in the learned potential the precursor reacts freely with the face itself."], "whole_molecule": {"held_by": "bonding of its Ru to the face's Ru and bonding of its C to the face's Ru", "shortest_distances_Å": {"its C to the face's Ru": 2.17, "its Ru to the face's Ru": 2.52}, "height_of_its_Ru_above_the_undisturbed_layer's_highest_heavy_atom_Å": 0.0, "bader_charge_of_the_bound_molecule_e": -0.59, "binding_energy_eV": {"r²SCAN+rVV10": -1.99, "rev-vdW-DF2": -1.62, "optB88-vdW": -1.64, "spread": "0.37 eV (19%)"}, "vibrations": "estimated", "desorption": {"log10_prefactor_per_second_at_250_C": 19.0, "log10_rate_constant_per_second": {"r²SCAN+rVV10": [-4.4, 0.1, 3.1], "rev-vdW-DF2": [0.0, 3.7, 6.1], "optB88-vdW": [-0.2, 3.5, 6.0], "spread": [4.4, 3.6, 3.0]}}}, "fastest_reaction_by_r²SCAN+rVV10_at_250_C": {"equation": "Ru(EtCp)₂ → C₁₄H₁₇Ru* + H*, by C–H scission", "sort": "scission of one of its C–H bonds", "lengths_at_its_top_Å": {"C–H, parting": 1.45}, "reaction_energy_eV": {"r²SCAN+rVV10": -2.4, "rev-vdW-DF2": -1.94, "optB88-vdW": -1.83, "spread": "0.57 eV (24%)"}, "vibrations": "estimated", "log10_prefactor_per_second_at_250_C": 12.6}}, "HfO₂": {"note": "These take the layer as given, though r²SCAN+rVV10 doesn't show it to stay at 150 or 250 or 350 °C.", "cell": "1.19 nm², with 149 atoms in the slab and its layer, 1×1 k-points and a cutoff of 540 eV", "not_searched": ["The clean face's reaction Ru(EtCp)₂ → Ru(EtCp)* + EtCp* wasn't searched here."], "whole_molecule": {"held_by": "no bond or hydrogen bond, going by distances", "shortest_distances_Å": {"its H to an inhibitor's H": 2.24}, "height_of_its_Ru_above_the_undisturbed_layer's_highest_heavy_atom_Å": 0.7, "bader_charge_of_the_bound_molecule_e": -0.01, "binding_energy_eV": {"r²SCAN+rVV10": -0.79, "rev-vdW-DF2": -0.68, "optB88-vdW": -0.99, "HSE06-D3(BJ)": -0.87, "ωB97M-V": -0.94, "spread": "0.31 eV (39%)"}, "vibrations": "estimated", "desorption": {"log10_prefactor_per_second_at_250_C": 18.2, "log10_rate_constant_per_second": {"r²SCAN+rVV10": [10.1, 11.7, 12.7], "rev-vdW-DF2": [11.4, 12.7, "at once"], "optB88-vdW": [7.7, 9.8, 11.1], "HSE06-D3(BJ)": [9.3, 11.0, 12.1], "ωB97M-V": [8.4, 10.3, 11.6], "spread": [3.7, 2.9, null]}}}, "fastest_reaction_by_r²SCAN+rVV10_at_250_C": {"equation": "O–H* + Ru(EtCp)₂ → O–Ru(EtCp)* + EtCpH", "sort": "exchange of its EtCp with the face's O–H", "reaction_energy_with_the_by_product_in_the_gas_eV": {"r²SCAN+rVV10": 1.6, "rev-vdW-DF2": 1.68, "optB88-vdW": 1.35, "HSE06-D3(BJ)": 1.62, "ωB97M-V": 1.6, "spread": "0.33 eV (21%)"}, "desorption_barrier_of_the_by_product_eV": {"r²SCAN+rVV10": 0.87, "rev-vdW-DF2": 0.73, "optB88-vdW": 0.95, "HSE06-D3(BJ)": 0.68, "ωB97M-V": 0.89, "spread": "0.27 eV (31%)"}, "vibrations": "estimated", "notes_on_the_results": {"doubts": ["Its energy rises all the way to its products, with no transition state."]}}, "other_reactions": [{"equation": "[C₆H₅N]H* + Ru(EtCp)₂ → [C₆H₅N]Ru(EtCp)* + EtCpH, where the inhibitor's group is in square brackets", "r²SCAN+rVV10": {"reaction_energy_with_the_by_product_in_the_gas_eV": 1.9}}]}}, "comparison": {"about": "These are calculated steps on ideal slabs, and no forecast of whether or where a film grows, even where the methods agree. A rule that we built on such steps called 22 of 50 published cases of selective deposition rightly (44%), where always saying “no selectivity” gets 25. What follows comes from the same states as the rates above. The precursor's uptake is how often an empty site gains it for at least a second. Where the bound molecule stays that long, every collision is assumed to count, less any that a calculated saddle before that state turns back. Otherwise it's the collisions times the chance of its likeliest reaction that leaves its central atom there. It has a range where a product can fall back or carry that atom off, or where the whole molecule, if it ignored its neighbours, would fill most sites but leaves within a second, as the further step that uses that state up takes a second or no time. Where r²SCAN+rVV10 has a by-product leave within that second, its calculated exit is the further step, and gives no range. By our own criterion the inhibitor stays where a lone molecule takes the layer's form within 100 s at 100 Pa, and then can't return to the gas within a second. A form that loses an H to a metal, or an acidic one to a bare metallic nitride's N or a metal's adsorbed O (whose hop to the metal is assumed), stays instead unless it's over 0.2 eV uphill in free energy, with that H adsorbed or gone as H₂ at 0.1 Pa, and always where we lack the H's energy. The layer is then taken to be complete, unless heat removes one of its molecules, or takes one over the top of a scission on a metal (other than a β hydrogen's), within a second, which may only thin it, and the precursor then has no rate. Nor has it where a form that wouldn't last crosses such a top, or loses one of two fragments other than H, sooner than it returns to the gas. Otherwise, where no form stays the surface is taken to be clean, though a few molecules may still break there, and where only another form does, whose layer wasn't calculated, the precursor has no rate. A layer is full by our own cut-off on what a further molecule gains, and a missing molecule's site is as it was before the inhibitor came. Further bonds, cross-links and reactions of a molecule's leftover ligands are left out, and only a few sorts of loss were searched. A form that has given off a by-product is assumed not to return, though on a hydroxylated oxide it might, by taking a neighbouring OH's proton.", "the_inhibitor's_fate": {"Ru(0001)": {"note": "These leave out its decomposition, which has no calculated rate.", "r²SCAN+rVV10": ["stays unless it decomposes", "stays unless it decomposes", "stays unless it decomposes"], "rev-vdW-DF2": ["stays unless it decomposes", "stays unless it decomposes", "stays unless it decomposes"], "optB88-vdW": ["stays unless it decomposes", "stays unless it decomposes", "stays unless it decomposes"]}, "HfO₂": {"r²SCAN+rVV10": ["thins or decomposes", "thins or decomposes", "thins or decomposes"], "rev-vdW-DF2": ["thins or decomposes", "thins or decomposes", "thins or decomposes"], "optB88-vdW": ["thins or decomposes", "thins or decomposes", "thins or decomposes"], "HSE06-D3(BJ)": ["thins or decomposes", "thins or decomposes", "thins or decomposes"], "ωB97M-V": ["reacts too slowly to stay", "thins or decomposes", "thins or decomposes"]}}, "log10_of_the_precursor's_uptake_on_Ru(0001)_over_that_on_HfO₂": {"without the inhibitor": {"r²SCAN+rVV10": ["0.0 to 15.3", 13.0, 11.7], "rev-vdW-DF2": [16.9, 14.3, 12.9], "optB88-vdW": ["0.0 to 13.0", "0.0 to 10.7", 9.6], "spread": [16.9, 14.3, 3.3]}}, "at_250_C": {"the inhibitor": "By r²SCAN+rVV10, on Ru(0001) the inhibitor stays unless it decomposes, and on HfO₂ it thins or decomposes. On Ru(0001) one more molecule would still lower the free energy, by about 0.2 eV, so a real layer may be denser, and may block better. On Ru(0001) no rate is given for the layer's loss by heat. On HfO₂ heat removes a better-held molecule of the layer in very roughly 10^-5 s (C₆H₆N* + H* → aniline, +1.1 eV). What that leaves can differ from the calculated gap. The film's own surface is like Ru(0001), so in this model further doses of the inhibitor would fare on the film as they do there.", "without the inhibitor": "By r²SCAN+rVV10, on Ru(0001) the precursor binds by 3.2 eV and stays, and is assumed to be taken up at every collision, which is an upper limit, as any barrier on its way in is left out. On Ru(0001) its bound state already has a bond far longer than in the gas, and so is partly reacted. On HfO₂ the precursor is taken up by reacting (O–H* + Ru(EtCp)₂ → O–Ru(EtCp)* + EtCpH), at about 10^-9 s⁻¹. Its calculated uptake is at least tenfold faster on Ru(0001) by r²SCAN+rVV10 and rev-vdW-DF2, but left undecided between the two by optB88-vdW."}}, "run_times": {"about": "Measured hours of all the calculations that this pair draws on, most of which other records share. A card is a GPU.", "programs": ["dft", "dft", "PET-MAD-S 1.6.0", "simple-dftd3 1.7"], "r²SCAN+rVV10": {"core_hours": 1778.27, "card_hours": 0.26}, "rev-vdW-DF2": {"core_hours": 160.66}, "optB88-vdW": {"core_hours": 162.65}, "HSE06-D3(BJ)": {"core_hours": 0.62, "card_hours": 0.32}, "ωB97M-V": {"core_hours": 1.47, "card_hours": 0.7}, "searches, and other runs": {"core_hours": 692.12, "card_hours": 0.33}}}